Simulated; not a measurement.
{"formula": "Fe2SnCl6", "space_group": "C2/m", "property": "effective masses", "method": {"name": "r²SCAN+U without spin–orbit coupling or phonons, as the bare bands' conductivity masses, averaged over each edge's carriers at 300 K", "program": "The DFT code and BoltzTraP2 26.3.1"}, "notes": ["A carrier's mass is the harmonic mean over directions.", "The distance to the next band is the least at one k-point, among the states within 0.1 eV of the edge.", "The moments are held in their order, which a real crystal may have lost at 300 K. Another order, even of nearly the same energy, can halve or double a heavy mass.", "These masses can depend strongly on the U, and with the same U two codes differed by a quarter in one of our tests. Real carriers in such a crystal may hop as small polarons, which are left out.", "The remaining notes are on the crystal's structure and ground state.", "In our tests on five chlorides and bromides, the gap in r²SCAN with a U was up to 1.5 eV too narrow.", "r²SCAN+U can choose the wrong magnetic order, or give one to a crystal that really has none.", "With a U, an order of the d orbitals can distort a crystal far more than it really does."], "caution": "Some of these results are doubtful; see the notes after them.", "structure": {"cell": {"a": 6.483, "b": 11.008, "c": 6.165, "beta": 90.61}, "sites": [["Fe", "4g", 0, 0.3315, 0], ["Sn", "2c", 0, 0, 0.5], ["Cl", "4i", 0.3616, 0, 0.7701], ["Cl", "8j", 0.1811, 0.1808, 0.2285]], "relaxed_in": "r²SCAN+U (U = 2.5 eV on Fe)", "starting_structure": "a calculated one from the Open Quantum Materials Database"}, "values": {"electron_mass_mₑ": 11, "electron_masses_by_direction_mₑ": {"along b": 5.6, "at 19° from the normal to the bc plane": 13, "at 19° from c": 36}, "electron_density_of_states_mass_mₑ": 8.4, "effective_density_of_conduction_states_at_300_K_per_cm3": 6.1e+20, "distance_to_the_next_conduction_band_of_its_spin_eV": 0.15, "hole_mass_mₑ": 1.8, "hole_masses_by_direction_mₑ": {"at 16° from [10−1]": 1.1, "at 13° from [101]": 1.8, "along b": 4.6}, "hole_density_of_states_mass_mₑ": 3.0, "effective_density_of_valence_states_at_300_K_per_cm3": 1.3e+20, "distance_to_the_next_valence_band_of_its_spin_eV": 0.28}, "ground_state": {"method": "r²SCAN+U", "program": "dft", "energy_above_hull_meV_per_atom": 27, "magnetic_order": "antiferromagnetic"}, "notes_on_the_results": {"notes": ["The magnetic cell is twice as large as the crystal's primitive cell. That folds the bands, so the next band can be the same one, brought from another wavevector.", "The remaining notes are on the crystal's structure and ground state.", "The crystal's relaxation began in space group P-31m with 9 atoms in the primitive cell, and didn't keep that symmetry."], "on_the_method": {"known_error": "We have no test on magnets or on bands as narrow as its electrons', whose masses depend strongly on the functional and the U, and whose real carriers often hop as small polarons."}}, "run_times": {"this_property": ["r²SCAN+U single point with band energies, 6 runs (18 atoms, 96 k-points, spin-polarised): from 17 s (bands at 2 k-points) to 1.7 min (bands at 320 k-points) on 16 vCPUs, summing to 4.7 min.", "BoltzTraP2, band interpolation and Boltzmann transport (18 atoms, 14 bands, 512 irreducible k-points): 9 s on 4 vCPUs (AMD EPYC).", "Together these used 76 vCPU-minutes."]}}